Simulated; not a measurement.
{"formula": "Y2S3", "space_group": "Ia-3", "property": "effective masses", "method": {"name": "r²SCAN+rVV10 without spin–orbit coupling or phonons, as the bare bands' conductivity masses, averaged over each edge's carriers at 300 K", "program": "The DFT code and BoltzTraP2 26.3.1", "known_error": "In our tests against HSE06 with spin–orbit coupling, r²SCAN's mean masses were 8% off for the electrons of 12 semiconductors and 13% off for the holes of nine, which were mostly too light."}, "notes": ["The distance to the next band is the least at one k-point, among the states within 0.1 eV of the edge.", "Spin–orbit coupling splits a degenerate valence top, and in our tests on nine cubic crystals made the holes' density-of-states mass 1.8 times lighter.", "The remaining notes are on the crystal's structure and ground state.", "The gap in r²SCAN+rVV10 is typically 20 to 30% too narrow, by our tests."], "caution": "The crystal's structure or ground state is in some doubt; see the notes after the results.", "structure": {"cell": {"a": 12.659}, "sites": [["Y", "8a", 0, 0, 0], ["Y", "24d", 0.2975, 0, 0.25], ["S", "48e", 0.0895, 0.1435, 0.6332]], "relaxed_in": "r²SCAN+rVV10", "starting_structure": "a guess, made by putting other elements into another crystal's structure, and relaxing or resizing it with learned potentials"}, "values": {"electron_mass_mₑ": 0.61, "electron_density_of_states_mass_mₑ": 0.6, "effective_density_of_conduction_states_at_300_K_per_cm3": 1.2e+19, "conduction_bottom_at": "Γ", "distance_to_the_next_conduction_band_eV": 0.55, "hole_mass_mₑ": 1.7, "hole_density_of_states_mass_mₑ": 3.7, "effective_density_of_valence_states_at_300_K_per_cm3": 1.8e+20, "valence_top_at": "Γ", "distance_to_the_next_valence_band_eV": 0.0}, "ground_state": {"method": "r²SCAN+rVV10", "program": "dft", "energy_above_hull_meV_per_atom": 13, "magnetic_order": "none"}, "notes_on_the_results": {"notes": ["Three bands meet at the valence top, to within 5 meV.", "The remaining notes are on the crystal's structure and ground state.", "The crystal lies 13 meV per atom above another structure of this formula, one from the Materials Project in space group Pnma."]}, "run_times": {"this_property": ["r²SCAN+rVV10 single point with band energies, 6 runs (40 atoms, 3×3×3 k-mesh): from 10 s (bands at 8 k-points) to 2.5 min (bands at 320 k-points) on 16 vCPUs (Intel Xeon), summing to 8.1 min.", "BoltzTraP2, band interpolation and Boltzmann transport (40 atoms, 9 bands, 215 irreducible k-points): 4 s on 4 vCPUs (AMD EPYC).", "Together these used 2.2 vCPU-hours."]}}